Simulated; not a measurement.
{"formula": "Co2MnV3(PO4)6", "space_group": "P1", "property": "band gap", "method": {"name": "HSE06, without phonons or spin–orbit coupling", "program": "dft", "known_error": "In our tests on 44 magnetic insulators of 3d metals, HSE06 missed the measured gap, mostly an edge of absorption, by 0.7 eV on average, and was usually too wide."}, "notes": ["The least direct gap is taken within one spin.", "HSE06 can hold up moments and open a false gap in a compound that is really a metal, as many with one d electron or a mixed valence are.", "Coordinates of k are in the reciprocal axes of the conventional cell.", "The remaining notes are on the crystal's structure and ground state.", "r²SCAN+U can choose the wrong magnetic order, or give one to a crystal that really has none.", "With a U, an order of the d orbitals can distort a crystal far more than it really does."], "caution": "The crystal's structure or ground state is in some doubt; see the notes after the results.", "structure": {"cell": {"a": 8.311, "b": 8.4, "c": 8.49, "alpha": 119.35, "beta": 90.56, "gamma": 118.74}, "sites": [["Co", "1a", 0, 0, 0], ["Co", "1a", 0.4968, 0.9961, 0.5009], ["Mn", "1a", 0.136, 0.7107, 0.8572], ["V", "1a", 0.3552, 0.2866, 0.6453], ["V", "1a", 0.6421, 0.7105, 0.3591], ["V", "1a", 0.8567, 0.2788, 0.1417], ["P", "1a", 0.0462, 0.7899, 0.543], ["P", "1a", 0.2501, 0.5009, 0.0433], ["P", "1a", 0.4556, 0.2122, 0.2556], ["P", "1a", 0.5387, 0.7904, 0.7523], ["P", "1a", 0.7503, 0.5003, 0.9594], ["P", "1a", 0.9506, 0.2007, 0.4555], ["O", "1a", 0.0108, 0.576, 0.3842], ["O", "1a", 0.0541, 0.8206, 0.7394], ["O", "1a", 0.0888, 0.3149, 0.0538], ["O", "1a", 0.1163, 0.1794, 0.5051], ["O", "1a", 0.1884, 0.6272, 0.0096], ["O", "1a", 0.2465, 0.977, 0.5683], ["O", "1a", 0.2591, 0.0559, 0.1027], ["O", "1a", 0.3193, 0.3871, 0.8845], ["O", "1a", 0.3814, 0.8207, 0.8174], ["O", "1a", 0.4113, 0.6744, 0.2403], ["O", "1a", 0.4418, 0.1765, 0.4195], ["O", "1a", 0.4912, 0.5611, 0.6817], ["O", "1a", 0.5112, 0.4472, 0.3313], ["O", "1a", 0.5556, 0.8244, 0.587], ["O", "1a", 0.5857, 0.3271, 0.7636], ["O", "1a", 0.6126, 0.1827, 0.1878], ["O", "1a", 0.6831, 0.6138, 0.1207], ["O", "1a", 0.7373, 0.957, 0.909], ["O", "1a", 0.752, 0.0129, 0.4316], ["O", "1a", 0.8116, 0.3726, 0.989], ["O", "1a", 0.8868, 0.8221, 0.5044], ["O", "1a", 0.9108, 0.6857, 0.9468], ["O", "1a", 0.9452, 0.1659, 0.2593], ["O", "1a", 0.9783, 0.4112, 0.6077]], "relaxed_in": "r²SCAN+U (U = 2.3 eV on Co, 1.7 eV on Mn and 1 eV on V)", "starting_structure": "a calculated one from the Materials Project"}, "values": {"band_gap_eV": 1.61, "gap_type": "indirect, but nearly direct", "valence_top_at": "zone-boundary point k = (0.5, −0.5, 0)", "conduction_bottom_at": "zone-boundary point k = (0, 0.5, 0)", "least_direct_gap_eV": 1.62, "least_direct_gap_at": "zone-boundary point k = (0, 0.5, 0)", "sizes_of_the_largest_moments_within_atomic_spheres_μB": {"Mn": 3.29, "Co": 2.69, "V": 1.5}}, "ground_state": {"method": "r²SCAN+U", "program": "dft", "energy_above_hull_meV_per_atom": 28, "band_gap_eV": 0.37, "magnetic_order": "ferromagnetic", "kind_of_order_is_decided_in_this_method": false}, "notes_on_the_results": {"notes": ["Both edges belong to the majority spin.", "The remaining notes are on the crystal's structure and ground state.", "The crystal's relaxation began in space group R3 with 36 atoms in the primitive cell, and didn't keep that symmetry.", "The magnetic order is undecided, since the lowest states are too close to rank with confidence.", "The gap depends on the order: in r²SCAN+U and on the same k-points, another state, with opposed spins and no net moment, has a gap that is 0.09 eV wider."]}, "run_times": {"this_property": ["HSE06 single point with band energies (36 atoms, 3×3×3 k-mesh, bands at 9 k-points, spin-polarised): 4.0 min on 32 vCPUs (AMD EPYC)."]}}